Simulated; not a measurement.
{"material": "amorphous As₅Se₆₈Te₂₇", "nominal_atomic_percent": {"As": 5.0, "Se": 68.0, "Te": 27.0}, "how_its_cells_were_made": "A learned potential (a NEP) cooled 6 melts of about 100 atoms (starting temperature 1200 K) at 0.7 K/ps, under 0.3 GPa, and another, PET-MAD, annealed them. VASP, in r²SCAN+rVV10 without spin, then relaxed each glass's atoms and volume at 0 K. The melts were cooled under a load, which was chosen to bring six trial glasses near their measured densities. So fast a quench leaves more disorder than a real glass has, and the composition may really crystallise or unmix.", "cell": "Number 3 of 6. One cell's values scatter about the glass's.", "atoms_in_the_cell": {"As": 4, "Se": 67, "Te": 27}, "structure": {"method": "A learned potential's quench, last relaxed in r²SCAN+rVV10 by our DFT code.", "cubic_cell_side_angstrom": 14.624, "positions_angstrom": {"As": [[10.65, 3.03, 9.08], [4.97, 9.22, 2.9], [0.06, 6.66, 4.11], [10.45, 5.7, 6.77]], "Se": [[11.22, 3.45, 6.75], [4.05, 1.39, 10.65], [7.06, 14.17, 4.84], [6.98, 7.24, 5.27], [1.98, 1.8, 0.13], [11.44, 0.48, 0.97], [7.19, 8.02, 10.72], [12.86, 8.63, 6.63], [0.35, 13.02, 11.48], [0.26, 12.14, 2.13], [10.81, 10.67, 14.33], [10.45, 0.64, 8.87], [2.3, 5.78, 4.29], [8.92, 7.51, 0.14], [10.11, 9.72, 9.08], [12.55, 7.93, 1.69], [1.75, 1.26, 9.72], [0.56, 3.83, 6.26], [6.8, 8.55, 14.3], [10.91, 4.37, 1.48], [11.26, 11.97, 7.14], [11.58, 10.32, 10.83], [8.91, 0.67, 7.08], [2.97, 9.17, 4.26], [12.19, 6.94, 8.12], [3.52, 12.59, 5.14], [11.72, 11.12, 2.69], [8.49, 11.45, 9.45], [4.09, 2.82, 14.23], [14.27, 14.09, 3.3], [8.03, 3.67, 12.51], [0.26, 7.97, 2.07], [10.33, 4.1, 12.36], [9.74, 9.29, 1.41], [5.86, 13.13, 10.11], [2.7, 6.45, 13.16], [1.52, 9.48, 9.34], [2.92, 13.1, 13.83], [6.39, 14.33, 13.77], [0.43, 8.25, 5.9], [9.06, 2.26, 2.92], [7.32, 4.18, 0.07], [3.13, 5.09, 9.03], [2.28, 14.09, 8.36], [0.56, 9.36, 13.12], [11.45, 13.82, 5.56], [6.02, 7.17, 12.61], [11.24, 6.24, 4.58], [12.01, 6.14, 0.23], [13.39, 13.7, 9.9], [13.18, 4.58, 11.36], [7.03, 11.86, 1.62], [7.49, 2.07, 1.18], [14.09, 1.73, 6.72], [8.09, 3.96, 4.25], [2.9, 1.95, 4.05], [6.02, 7.05, 3.12], [3.78, 8.85, 9.72], [7.89, 10.99, 5.59], [12.86, 2.7, 9.94], [10.54, 9.05, 12.59], [8.33, 6.16, 9.88], [9.81, 14.39, 12.22], [3.54, 11.21, 12.52], [6.69, 4.08, 7.72], [3.57, 8.58, 1.05], [10.45, 6.05, 10.85]], "Te": [[0.4, 5.61, 14.1], [12.12, 14.37, 13.23], [13.76, 1.33, 1.6], [0.13, 3.08, 13.08], [0.21, 8.04, 10.97], [6.84, 1.58, 8.29], [2.06, 3.78, 2.58], [3.99, 6.02, 0.69], [8.67, 13.21, 14.46], [4.28, 7.11, 7.91], [2.78, 12.35, 1.65], [3.67, 10.32, 6.39], [0.66, 5.16, 8.4], [13.67, 11.45, 13.11], [3.9, 3.65, 11.82], [1.17, 0.02, 6.01], [12.35, 4.11, 3.5], [6.73, 10.54, 7.8], [13.57, 11.82, 8.09], [6.89, 0.55, 11.48], [5.89, 13.87, 2.58], [5.99, 11.31, 11.86], [4.61, 3.97, 6.28], [9.03, 8.7, 5.05], [10.2, 12.86, 3.57], [5.63, 3.33, 3.74], [4.95, 14.32, 6.38]]}}, "density": {"method": "The volume that VASP's r²SCAN+rVV10 gave after the learned potential's quench.", "known_error": "It was about 4% under the measured density in 32 chalcogenide glasses and films.", "g_per_cm3": 4.8}, "thermal_conductivity": {"method": "Calculated by the harmonic theory of Allen and Feldman, in r²SCAN+rVV10 without spin, by our plane-wave PAW DFT code. That relaxed the cell's atoms again at its volume, to 0.003 eV/Å, and found its force constants by perturbation theory, at 300 eV and Γ. They were interpolated to 4×4×4 wavevectors. The long-ranged forces of the Born charges are left out in this cell, where the filled and empty levels at that k-point, which may be a defect's, lie within 0.5 eV, and the levels there are smeared by 0.05 eV. A mode's diffusivity sums its couplings to the others by the heat flux, and we gave that sum's delta function a Gaussian's standard deviation of 0.31 meV, which is four spacings of the lower half of the modes. The modes have Bose–Einstein statistics, and the structure is frozen at every temperature. Anharmonicity, the long free paths of sound waves, any electrons' heat and a film's interfaces are left out.", "known_error": "It usually reads low, and it failed its check on changes. For about 35 chalcogenide glasses and films at room temperature, it gave a median of about 0.75 of the measured value, and 0.6 to 1.15 for eight in ten. Most bulk selenides read about 0.7, as did Ge₂Sb₂Te₅, the best-measured film, while one laboratory's films and two Te-rich glasses mostly read high. It followed the changes among bulk Ge–Ga–Se glasses, but among like tellurides it did worse than assuming none. Other temperatures are unchecked, and many such glasses soften or crystallise below 600 K.", "cautions": ["Some of these results are doubtful; see the notes after them."], "at_300_k_w_per_m_k": 0.148, "along_x_y_and_z_at_300_k_w_per_m_k": [0.154, 0.115, 0.176], "by_temperature_w_per_m_k": {"100 K": 0.139, "150 K": 0.145, "200 K": 0.147, "250 K": 0.148, "300 K": 0.148, "400 K": 0.149, "500 K": 0.149, "600 K": 0.149}, "notes_on_the_results": {"cautions": ["In this cell, some interpolated modes away from Γ are imaginary, and are left out."]}}, "run_times": ["r²SCAN+rVV10 relaxation, perturbation theory and Allen–Feldman sums in our DFT code (98 atoms): 1,253 s on 16 vCPUs (AMD EPYC)."]}